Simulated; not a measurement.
{"defect": "a vacancy of O", "passivant": "F", "place": "0.7 Å into the amorphous InGa₃Zn₂O₈ from interface 2, amorphous InGa₃Zn₂O₈ over amorphous HfO₂", "stack": "amorphous HfO₂ on amorphous InGa₃Zn₂O₈", "series": ["the passivants of one O vacancy (at O238, a vacancy of O) in a stack of amorphous HfO₂ on amorphous InGa₃Zn₂O₈, by the passivant", "F, at the vacancy that O238 leaves in a stack of amorphous HfO₂ on amorphous InGa₃Zn₂O₈, and in stacks made from the same glass, by the channel's share of In among In and Ga"], "model": "The clean cell has 260 atoms and is 11.0 × 11.0 Å in the plane. It repeats 14 Å of amorphous InGa₃Zn₂O₈ and 12 Å of amorphous HfO₂, with no vacuum. The periodic stack has 14 Å of amorphous InGa₃Zn₂O₈ and 12 Å of amorphous HfO₂, with two abrupt interfaces and no hydrogen. Both glasses were melted and quenched together, with walls to keep their cations from mixing, on the learned potential NEP89, and then annealed on the learned potential PET-MAD, while a restraint kept the layers from polarising along the normal. This one was chosen from 8 that r²SCAN relaxed, by their energies, gaps, built-in fields and odd coordinations. It was quenched as InGaZnO₄, and Ga then replaced half of the In, evenly in depth and on the sites with fewer neighbours. r²SCAN aged it by keeping whichever of 601 local disturbances lowered it, and relaxed its atoms and its period at a fixed area. The glass rearranged on that replacement, with atoms moving by up to 2.3 Å, so a site may have other neighbours than in the InGaZnO₄ stack. It is one model of many possible local structures.", "method": "Plane-wave PAW DFT in our DFT code, with waves that fade out about a cutoff of 510 eV and end at 561, the one k-point (¼, ¼, ¼) and 0.01 eV of Gaussian smearing. The meta-GGA r²SCAN and the screened hybrid HSE06 each relaxed all the atoms, at a fixed lattice. The learned potential PET-MAD, which knows no charge, relaxed 46 starts of the bare defect and 48 with the passivant, and proposed their forms. Rough neutral single points, and then the relaxed states' orbitals, suggested which charges could be stable with the Fermi level between about -0.2 and 4.5 eV on HSE06's scale below. No charge past ±4 was tried, nor past ±2 in a cell that differs from the clean one only by an O atom or an added H. r²SCAN relaxed the likeliest forms, and any that were built by rule, with the charge +2, +1, 0 or −1 when bare and +1 or 0 with the passivant. In each charge that the bare defect or the passivated one held, it also relaxed any new form among the lowest two that another learned potential found from those forms and 32 or more distortions. For the bare and the passivated defect that search had two rounds, whose starts and forms are counted together, repeats included. The second had more and other distortions, and handed up to twice as many forms to r²SCAN. HSE06 relaxed the lowest of them, and further starts. Each charge's lowest state was then solved again with a free spin and a search for lower electronic states. A charge counts only if it stays at the defect, and its periodic images are removed by this study's own solution of Komsa and Pasquarello's model for layered dielectrics. The single points are only of the charges that HSE06 holds. So small a cell can't show a shallow level. A layer's band edges are calculated apart, in the same functional on a k-mesh, and lined up by the potential at its inner atoms. They are the bulk material's, and lack a thin layer's confinement, though a monolayer's are those of the lone sheet. A crystal's have r²SCAN's shift from spin–orbit coupling, which nothing else has, and a glass's lie in the tails of its bands. No energy has vibrations or temperature.", "known_errors": "Against 10 measured activation energies of H₂'s reaction with dangling bonds and of the H's loss, with zero-point terms, HSE06 was 0.35 eV off on average (16% of their size). That missed our marks, but beat predicting no change between like cases. The others' mean misses were: HISS 0.36 eV (17%), r²SCAN 0.39 eV (18%). At the Si and Ge of a channel, its barriers counted from H₂ in the gas were on average 0.33 eV too low (21%), and its energies to free an H atom 0.48 eV too high (18%). Some of the measured barriers count from H₂ dissolved in the oxide, which could move that first error by 0.1 eV (6%) either way. Those are all in Si, SiGe, SiC or SiO₂, and no other material's, passivant's or step's energy was checked. r²SCAN's anharmonic X–H stretches were on average 2.6% from 12 measured ones, some of them on free surfaces. That failed our check, as it did no better between like cases than predicting no change. Against 10 measured levels of dangling bonds at Si and SiC under SiO₂, HSE06 was 0.58 eV off on average (28% of the gap). That failed our check, as it did no better between like cases than predicting no change. On Si its +1/0 levels were on average 0.31 eV too low (28%), and its 0/−1 levels 0.13 eV too high (12%). On SiC those of a C adatom over a second-layer C, which may not be the measured centre, were 2.01 eV too high (62%). Against 46 measured levels of main-group defects in bulk crystals, placed in the middle of such stacks' channels, HSE06 gave a value for 43, and was 0.13 eV off on average (7% of the gap). That missed our marks, but beat predicting no change between like cases. Against 24 measured levels of transition metals placed likewise, HSE06 was 0.18 eV off on average (13% of the gap). That passed our check. Against 9 measured levels in insulators, which are less surely assigned, HSE06 gave a value for 7, and was 0.54 eV off on average (8% of the insulator's calculated gap), mostly too low. That missed our marks, but beat predicting no change between like cases. Against 36 measured valence offsets at insulators, HSE06 was 0.73 eV off on average (36% of their size), mostly too low. That missed our marks, but beat predicting no change between like cases. HSE06's isotropic hyperfine couplings were a median of 22% from 9 measured ones. That missed our marks, but beat predicting no change between like cases. A 4×4 k-mesh moved r²SCAN's formation energies of seven defects by up to 0.03 eV (about 1%) in a stack on Si that is 12 Å wide, and a Si vacancy's by 0.18 eV (about 5%) in one of 11 Å. The search for forms had one round unless the method says two, and it can miss a lower one, above all in a glass. After one round, a harder search put some charge over 0.1 eV lower in r²SCAN in 18 of 70 random defects, by 0.55 eV on average (19% of those formation energies) and up to 1.3. After two, a third round did so in 8 of 50 others, by 0.47 eV on average (23% of those formation energies) and up to 1.0. A state with fewer than two unpaired electrons had our DFT code's light search for lower electronic states, and its standard one lowered none of 180 such states. In 139 defects, VASP's r²SCAN levels on the same structures differed by 0.02 eV on average (0.8% of the first layer's HSE06 gap). In 73 cases drawn at random, a wider search from another seed found a passivated form over 0.1 eV lower in r²SCAN for 21, by up to 3.44 eV (74% of its binding energy). In 69 cases, VASP's r²SCAN binding energy on the same structures differed by 0.03 eV on average (0.5%).", "notes": ["The lone interstitial: In HSE06's charge −1 it brings the new bonds Ga30–O66, Zn42–F261 and Zn48–F261. Charge +1 is lower in part of the gap, with holes in a new bond between two of the stack's anions beside the F. At the valence edge only the ion is used, since such a glass can trap holes in that way by itself.", "In HSE06 the valence band of amorphous HfO₂ reaches into the gap of amorphous InGa₃Zn₂O₈, to 0.08 eV, so a level or a Fermi level under that lies in that band.", "Bare: No vacancy was annealed. An ionic glass can close up around an ionised one, so charge +2 may reach lower forms, which would raise its levels. In two bulk cells of amorphous IGZO, anneals gained 0.5 to 0.9 eV, though much of that may have been the glass's own ageing.", "Bare: A level within about 1 eV of an edge of amorphous InGa₃Zn₂O₈ may be that of a carrier which the glass traps by itself, beside the defect.", "Bare: At a level outside the gap of amorphous InGa₃Zn₂O₈, one of the two charges would in time give its carrier to those bands. It stays at the defect here, since this thin cell's gap is wider or its own atoms hold it.", "With the passivant: Other charges were tried only in r²SCAN, which gave none that HSE06 took up. This cell can't show a shallow level.", "Bare: In HSE06's charge +2 the atoms that have moved or rebonded reach nearly or right across the cell, so that form may need its own periodic images. "], "conventions": "Edges, levels and orbitals count from each functional's own valence edge of amorphous InGa₃Zn₂O₈, where that layer comes nearest to the bare defect, though a lone interstitial inside that layer counts from the edge at its own place. A built-in field makes that edge vary with depth, which moves any energy that changes the charge. A binding energy is what it takes to remove the passivant, and a reaction energy is negative where passivation gives energy off. An energy at an edge or at mid-gap has the Fermi level there in amorphous InGa₃Zn₂O₈, and each defect in its lowest held charge. Atoms keep their numbers in the clean stack, added ones follow those, and z runs across the layers. Each near atom is at its periodic image nearest the defect, so a bond may cross the cell's edge. An IAO charge is an atom's charge in our DFT code's intrinsic atomic orbitals.", "band_edges_eV": {"HSE06": {"amorphous InGa₃Zn₂O₈": {"valence": 0.0, "conduction": 2.86}, "amorphous HfO₂": {"valence": 0.08, "conduction": 5.64}}, "HISS": {"amorphous InGa₃Zn₂O₈": {"valence": 0.0, "conduction": 3.81}, "amorphous HfO₂": {"valence": 0.15, "conduction": 6.51}}, "TASK": {"amorphous InGa₃Zn₂O₈": {"valence": 0.0, "conduction": 2.71}, "amorphous HfO₂": {"valence": -0.07, "conduction": 5.25}}, "r²SCAN": {"amorphous InGa₃Zn₂O₈": {"valence": 0.0, "conduction": 1.71}, "amorphous HfO₂": {"valence": -0.06, "conduction": 4.39}}}, "binding_energy_eV": {"against a free F atom": {"with both in charge +1": {"HSE06": 6.11, "HISS": 6.44, "r²SCAN": 6.36}, "at the valence edge": {"HSE06": 2.2, "HISS": 1.79, "r²SCAN": 3.5}, "at mid-gap": {"HSE06": 3.63, "HISS": 3.69, "r²SCAN": 4.36}, "at the conduction edge": {"HSE06": 5.06, "HISS": 5.6, "r²SCAN": 5.21}}, "against interstitial F, as found at one place 5.4 Å into the amorphous InGa₃Zn₂O₈": {"at the valence edge, with that as the fluoride ion": {"HSE06": 1.76, "r²SCAN": 1.78}, "at mid-gap, with that as the fluoride ion": {"HSE06": 1.76, "r²SCAN": 1.78}, "at the conduction edge, with that as the fluoride ion": {"HSE06": 1.76, "r²SCAN": 1.78}, "at mid-gap, with that in its lowest charge, which in HSE06 is +1": {"HSE06": 1.22, "r²SCAN": 1.78}}}, "reaction_energy_at_mid-gap_eV": {"exchanging atoms with F₂ molecules": {"HSE06": -2.85, "HISS": -3.05, "r²SCAN": -3.5}, "from HF, giving off 1/2 H₂": {"HISS": 0.0}}, "effect on the gap of amorphous InGa₃Zn₂O₈": {"bare, it has the charge +2 across the gap, as a fixed charge or an ionised donor; with the passivant, it has the charge +1 across the gap, as a fixed charge or an ionised donor": ["HSE06", "HISS", "r²SCAN"]}, "lowest_held_charges_as_the_Fermi_level_rises_through_that_gap": {"bare": {"HSE06": ["+2"], "HISS": ["+2"], "TASK": ["+2"], "r²SCAN": ["+2"]}, "passivated": {"HSE06": ["+1"], "HISS": ["+1"], "r²SCAN": ["+1"]}}, "charge_transition_levels_eV": {"bare": {"+2/+1, which are never the lowest together in HSE06": {"HSE06": 3.91, "HISS": 4.65, "TASK": 3.66, "r²SCAN": 2.86}, "+2/0": {"HSE06": 3.26, "HISS": 3.92, "TASK": 2.87, "r²SCAN": 2.31}, "+1/0, which are never the lowest together in HSE06": {"HSE06": 2.61, "HISS": 3.18, "TASK": 2.08, "r²SCAN": 1.77}}, "passivated": "No deep level was found."}, "agreement_of_the_functionals": {"spread_of_the_binding_energy_at_mid-gap": "0.73 eV, or 20% of HSE06's binding energy", "all_give_the_reaction_with_the_elements_one_sign": true, "all_give_one_effect_on_the_gap": true}, "bare_at_mid-gap_in_HSE06": [{"charge": "+2", "net_spin_moment_mu_B": 0, "atoms": [{"atom": "Ga35", "bonds_angstrom": {"O234": 1.791, "O62": 1.876, "O134": 1.876, "O103": 1.895}, "bond_angles_degrees": [90.0, 103.1, 111.5, 111.5, 113.8, 124.9], "iao_charge": 1.04, "iao_charge_in_the_clean_stack": 1.01}, {"atom": "Zn46", "bonds_angstrom": {"O96": 1.97, "O108": 1.989, "O99": 2.017, "O81": 2.033}, "bond_angles_degrees": [87.9, 90.1, 94.7, 94.8, 157.0, 160.0], "iao_charge": 1.48, "iao_charge_in_the_clean_stack": 1.48}, {"atom": "Hf149", "bonds_angstrom": {"O183": 1.986, "O108": 1.995, "O244": 2.025, "O256": 2.132, "O207": 2.192, "O62": 2.407}, "iao_charge": 1.55, "iao_charge_in_the_clean_stack": 1.55}, {"atom": "Ga14", "bonds_angstrom": {"O188": 1.844, "O185": 1.852, "O236": 1.924, "O124": 2.04, "O121": 2.074}, "iao_charge": 1.09, "iao_charge_in_the_clean_stack": 1.1}, {"atom": "O115", "bonds_angstrom": {"Ga4": 1.835, "Ga30": 1.885, "In34": 2.105}, "bond_angles_degrees": [114.8, 115.3, 127.5], "iao_charge": -0.8, "iao_charge_in_the_clean_stack": -0.78}, {"atom": "In38", "bonds_angstrom": {"O98": 2.03, "O228": 2.145, "O203": 2.154, "O123": 2.218, "O134": 2.233, "O133": 2.271}, "iao_charge": 1.21, "iao_charge_in_the_clean_stack": 1.2}, {"atom": "O62", "bonds_angstrom": {"Ga35": 1.876, "Ga31": 1.938, "Hf149": 2.407, "Hf169": 2.513}, "bond_angles_degrees": [88.2, 91.5, 111.2, 114.0, 115.2, 132.8], "iao_charge": -0.8, "iao_charge_in_the_clean_stack": -0.78}, {"atom": "Ga40", "bonds_angstrom": {"O68": 1.793, "O134": 1.84, "O77": 1.851, "O122": 1.958}, "bond_angles_degrees": [87.7, 98.8, 113.0, 114.0, 121.3, 123.1], "iao_charge": 1.1, "iao_charge_in_the_clean_stack": 1.1}], "distances_across_the_defect_angstrom": {"Zn46–Hf149": 3.27, "Ga35–Hf149": 3.93, "Ga35–Zn46": 4.03}, "new_bonds_angstrom": {"Ga14–O121": 2.07, "Zn46–O108": 1.99, "Zn49–O215": 2.19, "Zn52–O220": 2.06, "O62–Hf149": 2.41, "O73–Hf164": 2.59, "Hf178–O242": 2.58}, "broken_bonds_angstrom": {"Ga14–O115": 3.0, "In38–O62": 3.55, "Ga40–O123": 2.94, "Zn49–O98": 3.34, "Zn52–O96": 3.22, "O98–Hf148": 3.05, "O108–Hf156": 3.77, "Hf176–O216": 3.54}, "largest_move_of_a_host_atom_angstrom": {"within 5 Å": 1.3, "beyond": 0.86}, "included_correction_for_periodic_images_eV": 0.08}], "passivated_in_HSE06": [{"charge": "+1", "net_spin_moment_mu_B": 0, "atoms": [{"atom": "F261", "bonds_angstrom": {"Ga35": 2.092, "Zn46": 2.158, "Hf149": 2.235}, "bond_angles_degrees": [104.9, 121.3, 133.1], "iao_charge": -0.57}], "new_bonds_angstrom": {"Ga35–F261": 2.09, "Zn46–F261": 2.16, "Hf149–F261": 2.23}, "largest_move_of_a_host_atom_angstrom": {"within 5 Å": 0.26, "beyond": 0.14}, "included_correction_for_periodic_images_eV": 0.07, "near_atoms_angstrom": {"F261": [0.0, 0.0, 0.0], "Ga35": [0.21, -1.41, 1.53], "Zn46": [0.45, 2.08, 0.33], "Hf149": [-0.34, -0.18, -2.2], "O256": [1.73, 0.26, -1.88], "O62": [-0.78, -2.49, 0.24], "O103": [1.42, -0.07, 2.24], "O81": [-1.14, 1.94, 1.44], "O207": [-2.25, -1.62], "Ga31": [-2.48, -1.69, -0.13], "O234": [-1.01, -0.88, 2.77], "Zn54": [-0.27, 0.94, 3.0], "Zn50": [3.0, 0.82, 0.97], "O108": [-1.12, 1.67, -2.67], "O186": [1.97, -2.64, -0.66], "O244": [-0.02, -2.13, -2.67], "O99": [1.12, 3.0, -1.26]}}], "charges_tried_and_not_held_with_the_passivant": {"r²SCAN": {"0": "an electron lay in the stack's own empty states, wholly or in part"}}, "run_times": ["r²SCAN relaxation in our DFT code, 55 runs (259 to 261 atoms): 158 to 1,537 s each on 16 vCPUs (AMD EPYC, Intel Xeon).", "search of the defect's forms with the learned potential PET-MAD, 6 runs (259 to 261 atoms): 143 to 573 s each on 16 vCPUs (AMD EPYC, Intel Xeon).", "r²SCAN single point with a search for lower states in our DFT code, 9 runs (259 to 261 atoms): 178 to 479 s each on 32 vCPUs (AMD EPYC, Intel Xeon).", "r²SCAN rough single points on the proposed forms in our DFT code, 8 runs (259 to 261 atoms): 50 to 233 s each on 16 vCPUs (AMD EPYC, Intel Xeon).", "relaxations with a learned potential, and not DFT, 14 runs (259 to 261 atoms): 5 to 17 s each on one shared H100.", "HSE06 relaxation in our DFT code, 9 runs (259 to 261 atoms): 352 to 2,720 s each on 32 vCPUs (AMD EPYC, Intel Xeon).", "HSE06 single point with a search for lower states in our DFT code, 2 runs (260 atoms): 1,134 to 3,336 s each on 32 vCPUs (AMD EPYC, AMD EPYC 9755).", "HSE06 relaxation in our DFT code (259 atoms): 26 s on one H100.", "HSE06 relaxation in our DFT code, 3 runs (259 to 261 atoms): 28 to 47 s each on one H200.", "HSE06 single point with a search for lower states in our DFT code, 2 runs (259 to 261 atoms): 61 to 78 s each on one H100.", "HSE06 single point with a search for lower states in our DFT code, 4 runs (259 to 261 atoms): 59 to 104 s each on one H200.", "HISS single point with a search for lower states in our DFT code, 2 runs (259 atoms): 85 to 121 s each on one H200.", "HISS single point with a search for lower states in our DFT code, 2 runs (260 atoms): 1,364 to 1,857 s each on 32 vCPUs (AMD EPYC, Intel Xeon).", "HISS single point with a search for lower states in our DFT code (259 atoms): 90 s on one H100.", "TASK single point with a search for lower states in our DFT code, 4 runs (259 to 260 atoms): 184 to 367 s each on 32 vCPUs (AMD EPYC)."]}